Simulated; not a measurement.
{"formula": "Mn2N", "space_group": "Pbcn", "property": "dilute substitutional solute", "of": {"solute": "Hf", "on_the_site_of": "Mn"}, "method": {"name": "r²SCAN supercell, relaxed in a fixed cell and corrected for its strain", "program": "dft", "known_error": "In pure non-magnetic metals, plain r²SCAN missed 22 measured heats of solution by 0.13 eV on average and up to 0.5, 32 changes of volume by 0.6 Å³ and up to 3.8, with transition metals' the worst, and 18 bindings with a vacancy by 0.07 eV and up to 0.2, and all three heats at saturation were 0.3 to 0.7 eV too high; no compound was checked; no magnet was checked in this functional."}, "notes": ["One atom of Hf took the place of one of Mn in an antiferromagnetic supercell of 96 atoms that repeats every 10.9 Å, and the atoms were relaxed in the fixed cell. Each of two unlike sites was calculated.", "The remaining notes are on the crystal's structure and ground state.", "r²SCAN can give a metal moments that are too large, or that the real one lacks, and can choose the wrong order.", "r²SCAN's large moments on Mn made several metals' volumes over 5% too large in our tests."], "caution": "The crystal's structure or ground state is in some doubt; see the notes after the results.", "values": {"replaces": "Mn", "heat_of_solution_from_its_element_eV": -1.03, "chemical_potential_of_the_replaced_atom_for_that_heat_from_its_element_eV": -0.04, "heat_of_solution_at_saturation_eV": 1.47, "change_of_volume_Å3_per_solute_atom": 5.9}, "structure": {"cell": {"a": 4.641, "b": 5.756, "c": 4.984}, "sites": [["Mn", "8d", 0.2473, 0.1255, 0.0874], ["N", "4c", 0, 0.3705, 0.25]], "relaxed_in": "r²SCAN", "starting_structure": "a calculated one from the Materials Project"}, "ground_state": {"method": "r²SCAN", "program": "dft", "energy_above_hull_meV_per_atom": 38, "magnetic_order": "antiferromagnetic"}, "notes_on_the_results": {"notes": ["Its heat of solution on Mn is −1.03 eV, counted from hcp Hf (space group P6_3/mmc), so dissolving it gives off heat. By these energies the host lies above a mixture of other phases, and so can't grow in equilibrium. The conditions that those would set stand in for its growth, with a chemical potential, counted from the element at 0 K, of −0.04 eV for Mn. The heat would be −0.80 eV on Mn. At saturation the heat on Mn is 1.47 eV, with chemical potentials, counted from the elements at 0 K, of −2.49 eV for Hf and −0.04 eV for Mn, in equilibrium with solid Mn₃N₂ from the Materials Project, solid Mn₄N from the Materials Project and solid Hf₃N₄ from the Materials Project. The higher the heat at saturation, the less dissolves there. The other elements' sites weren't calculated, and may be cheaper. The host lies 38 meV per atom above its competing phases of other formulas, and is taken as level with them for the chemical potentials, which is a convention: setting them by the host and some of those phases could move a heat by many times that much.", "With the Hf on Mn, relaxing moves the nearest atoms: 3 N by 0.08 Å outwards on average. The Hf ends 0.02 Å off the site, and as nearest neighbours has 3 N at 2.10 to 2.13 Å. By the cell's stress and the host's bulk modulus, each atom of Hf would swell the crystal by 5.9 Å³, or 53% of a mean atom's volume. The Hf itself has next to no moment. The cell has a net moment of 3.55 μB.", "On Mn the Hf would change the volume by +6.3 Å³, and has 3 N at 2.09 to 2.14 Å.", "No site between the atoms was calculated. Each cell was relaxed again after the Hf had been pushed 0.3 Å off its place, so that no symmetry could hold it. That gained no more than 0.02 eV. A lower form may still have been missed. Zero-point motion and the entropy of vibrations are left out.", "The remaining notes are on the crystal's structure and ground state.", "Another structure of this formula, one built by analogy in space group P4_2/mnm, lies 33 meV per atom below the crystal.", "A non-collinear magnetic order, of which none was calculated, is likely to be lower.", "In its magnetic order, a distortion strains the crystal by up to 0.2% and shifts atoms by up to 0.04 Å, which is averaged out in the structure that is given."]}, "run_times": {"this_property": ["Choice of a supercell: 2 s on 16 vCPUs (Intel Xeon).", "r²SCAN single point (24 atoms, 600 k-points, spin-polarised): 42 s on 16 vCPUs (AMD EPYC).", "r²SCAN single point, 2 runs (24 atoms, 600 k-points, spin-polarised): 4 s each on one H100 GPU.", "r²SCAN single point, 2 runs (96 atoms, 150 k-points, spin-polarised): 11 to 16 min each on 32 vCPUs (Intel Xeon).", "r²SCAN relaxation in a fixed cell, 6 runs (96 atoms, 16 k-points, spin-polarised): from 3.2 min (4 steps) to 5.3 min (6 steps) on 16 vCPUs (AMD EPYC), summing to 26 min.", "Together these used 22 vCPU-hours and 9 s of an H100.", "Its runs, timed or not, include those on the perfect crystal, but not any shared ones behind its elements' energies and its competing phases."]}}